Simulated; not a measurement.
{"formula": "TlGaCl5", "space_group": "P-1", "property": "orbital make-up of the electronic states", "method": {"name": "r²SCAN+rVV10, with Löwdin's projections of the states", "program": "our DFT code", "known_error": "In our tests on 61 crystals, our DFT code and VASP agreed within 0.05 eV on a centre and 1 point on a share nine times in ten, but another choice of orbitals often changes a share by 10 to 60% of itself, and typically moves a centre by 0.1 eV, or by 0.3 for an early metal's d and 0.7 for a metal's p."}, "notes": ["Our DFT code projects the states on free atoms' orbitals, made orthogonal by Löwdin's method, and our own script averages over energy, so counts and shares are approximate.", "A shell's centre is the mean energy of the middle 80% of its filled states, over all its element's atoms, and its marks are the means around their 10% and 90% points. Its count includes its share of the bonds, so a formally empty shell has one too.", "Energies are from the valence-band top, and states are counted down to −17 eV. A shell may have gaps between its marks, so its centre is a mean and needn't be a level. Weight in a distant band can pull a mark far out, and the centre too.", "The shares of the highest filled and the lowest empty state are means over any states that are degenerate with them. Those within 0.3 eV can differ, since a flatter band nearby can outweigh that state.", "The rest of the states lies in shells that aren't named, such as most elements' outer s, or in no orbital, as between the atoms.", "These states are calculated without spin–orbit coupling, which would split Tl 6p.", "The remaining notes are on the crystal's structure and ground state.", "The gap of a halide in r²SCAN+rVV10 is typically 25 to 35% too narrow, by our tests."], "caution": "The crystal's structure or ground state is in some doubt; see the notes after the results.", "values": {"filled_shells": {"Tl 6s": {"electrons_per_atom": 1.5, "centre_eV": -3.62, "lower_mark_eV": -7.4, "upper_mark_eV": -0.4}, "Tl 6p": {"electrons_per_atom": 0.9, "centre_eV": null, "lower_mark_eV": null, "upper_mark_eV": -1.3}, "Ga 4s": {"electrons_per_atom": 0.9, "centre_eV": -7.71, "lower_mark_eV": -14.6, "upper_mark_eV": -4.7}, "Ga 4p": {"electrons_per_atom": 1.5, "centre_eV": null, "lower_mark_eV": null, "upper_mark_eV": -2.0}, "Cl 3p": {"electrons_per_atom": 5.4, "centre_eV": -1.45, "lower_mark_eV": -3.7, "upper_mark_eV": -0.3}}, "shares_within_0.3_eV_of_the_valence_band_top_percent": {"Cl 3p": 91, "Tl 6s": 7, "the rest": 1}, "shares_within_0.3_eV_of_the_conduction_band_bottom_percent": {"Cl 3p": 46, "Tl 6s": 40, "Tl 6p": 6, "Ga 4p": 1, "the rest": 7}, "shares_of_the_highest_filled_state_percent": {"Cl 3p": 83, "Tl 6s": 15, "the rest": 1}, "shares_of_the_lowest_empty_state_percent": {"Cl 3p": 42, "Tl 6s": 40, "Tl 6p": 10, "Ga 4p": 1, "the rest": 8}}, "structure": {"cell": {"a": 6.755, "b": 7.363, "c": 9.042, "alpha": 97.75, "beta": 103.34, "gamma": 106.09}, "sites": [["Tl", "1a", 0, 0, 0], ["Tl", "1g", 0, 0.5, 0.5], ["Ga", "2i", 0.5027, 0.1786, 0.7673], ["Cl", "2i", 0.0921, 0.2082, 0.2445], ["Cl", "2i", 0.1392, 0.7247, 0.1584], ["Cl", "2i", 0.3898, 0.8849, 0.6364], ["Cl", "2i", 0.4132, 0.2133, 0.9876], ["Cl", "2i", 0.4108, 0.3842, 0.6403]], "relaxed_in": "r²SCAN+rVV10", "starting_structure": "a calculated one from the Alexandria database"}, "ground_state": {"method": "r²SCAN+rVV10", "program": "our DFT code", "energy_above_hull_meV_per_atom": 30, "magnetic_order": "none"}, "notes_on_the_results": {"notes": ["Part of Tl 6p lies far down, among the s bands, which pull its lower mark down to −14.4 eV, and can pull its centre too, which comes out at −5.95 eV, so neither is given as a value.", "Part of Ga 4p lies far down, among the s bands, which pull its lower mark down to −14.6 eV, and can pull its centre too, which comes out at −6.79 eV, so neither is given as a value.", "The remaining notes are on the crystal's structure and ground state.", "The crystal's relaxation moved far from the starting structure."]}, "run_times": {"this_property": ["Our DFT code, r²SCAN+rVV10 single point with density of states (14 atoms, 48 k-points, 504-point k-mesh for the density of states): 59 s on 16 vCPUs (Intel Xeon)."]}}